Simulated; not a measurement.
{"formula": "Ca3MgNi", "space_group": "C2/m", "property": "Bader charges", "method": {"name": "r²SCAN, with Bader's analysis of the density", "program": "our DFT code", "known_error": "In our tests on over 100 crystals, our DFT code's and VASP's mean charges of an element differed by 0.01 e in the median, and by about 0.3 e at most, in perchlorates, where our DFT code's match a calculation with all the electrons."}, "notes": ["Sites are numbered by element in the order of the structure's list, and are given only where an element's atoms differ by 0.05 e or more.", "A Bader charge is not an oxidation state: in a salt it's usually smaller, and in an alloy it also counts how the atoms share the space.", "Our own script averages the atoms' charges, and gives any maximum of the density on a bond between two like atoms of a non-metal or metalloid to those atoms.", "Electrons between the atoms, as in an electride, count as an atom's unless the density has a maximum there."], "caution": "The crystal's structure or ground state is in some doubt; see the notes after the results.", "values": {"mean_charges_e": {"Ca": 1.13, "Mg": -1.78, "Ni": -1.61}, "charges_of_unlike_sites_e": {"Ca1": 1.09, "Ca2": 1.07, "Ca3": 1.23}, "mean_basin_volumes_Å3": {"Ca": 20.7, "Mg": 59.3, "Ni": 32.9}}, "structure": {"cell": {"a": 16.916, "b": 3.959, "c": 11.199, "beta": 124.67}, "sites": [["Ca", "4i", 0.0896, 0, 0.4525], ["Ca", "4i", 0.3253, 0, 0.1913], ["Ca", "4i", 0.3544, 0, 0.771], ["Mg", "4i", 0.0647, 0, 0.9291], ["Ni", "4i", 0.2598, 0, 0.4583]], "relaxed_in": "r²SCAN", "starting_structure": "a calculated one from the Alexandria database"}, "ground_state": {"method": "r²SCAN", "program": "our DFT code", "energy_above_hull_meV_per_atom": 53, "magnetic_order": "antiferromagnetic"}, "notes_on_the_results": {"notes": ["The remaining notes are on the crystal's structure and ground state.", "DFT often gives a metal weak moments that the real one lacks, so this one's may not be real."]}, "run_times": {"this_property": ["Our DFT code, r²SCAN single point with Bader charges (20 atoms, 160 k-points, spin-polarised): 2.8 min on 16 vCPUs (AMD EPYC)."]}}